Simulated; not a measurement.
{"material": "amorphous SiO₂/largely crystalline HfO₂ with an oxide layer of 75% Tc and 25% Na", "family": "dipole layers between amorphous silica and largely crystalline hafnia", "design": {"dopant": "Na", "codopant": "Tc", "share": 75}, "added_cations_1e14_per_cm2": {"Na": 1.81, "Tc": 5.44}, "method": "Learned potentials made this structure. NEP89 quenched the two films, and PET-MAD relaxed them, and then, with every mass set to 25 u, melted the middle of the stack at 5000 K, held it at 3200 K for 4.5 ps, cooled it to 1400 K in 9 ps and then to 100 K, and relaxed it. r²SCAN at 500 eV (PAW, Γ point, dipole correction) then relaxed it for up to 12 steps, towards 0.12 eV/Å. Atoms tagged 0 stayed where the potentials put them, and those tagged 2 moved as one body. The undoped stacks' and crystalline oxides' values were calculated beforehand in the DFT code, with the same PAW files. A threshold shift is the vacuum step of a blank, which is the same stack with a layer of HfO₂, less this stack's. In trials with Tc alone, no chain of bonds joined the silica to the hafnia in 8 of 11 cells. The shift of such a cell is that of two separate faces with the oxide between them, and not of a bonded gate stack.", "check_against_measurements": "This method missed its check: for six elements, differences between mean shifts were 0.32 V off, where 0.25 was allowed and predicting no change gives 0.44. That supports a large change's direction, and not its size. The other quantities are unchecked. No measured shift was compared for Na. No measured shift was compared for Tc.", "limits": "There is no silicon channel, gate metal or fixed charge, and the layer was put at the interface by hand. The potentials have no explicit long-range electrostatics. PET-MAD's energies favour large dipoles more than r²SCAN's do, so it probably exaggerates differences between layers. The slab's free faces can set its gap. The melt's height is fixed by an assumed volume for each oxide, which the added thickness mostly repeats.", "note": "This is one small glass. Its step scatters from glass to glass by 0.6 to 1.2 V, depending on the layer, so only the mean of many is a prediction. A state's shares are as the DFT code divides it among the atoms, and another division would give other shares.", "zero_of_the_shifts": "The blank only adds HfO₂ to HfO₂, which should shift nothing, yet its vacuum step lies 0.26 ± 0.05 V from that of the stack with no layer, for an unknown cause. So the zero of these shifts is unsure by about that much, and those from the blank were mostly more negative than the measured ones.", "r2SCAN": {"vacuum_step_hafnia_less_silica_eV": -0.792, "slab_gap_eV": 1.649, "highest_filled_state_shares": {"O": 0.95, "Si": 0.0, "Hf": 0.04, "Na": 0.0, "Tc": 0.01}, "lowest_empty_state_shares": {"O": 0.49, "Si": 0.0, "Hf": 0.02, "Na": 0.0, "Tc": 0.49}, "threshold_shift_V": -0.853, "largest_force_left_eV_per_angstrom": 0.11, "dopants": {"Na": {"effective_coordination_number": 3.36, "oxygen_bond_angstrom": 2.315, "share_of_its_oxygens_on_Si": 0.0, "share_of_its_oxygens_on_Hf": 0.17}, "Tc": {"effective_coordination_number": 3.95, "oxygen_bond_angstrom": 1.717, "share_of_its_oxygens_on_Si": 0.0, "share_of_its_oxygens_on_Hf": 0.4}}, "Si_O_Si_bridges": 48, "oxygens_on_one_Si": 0, "O_O_bonds": 0}, "structure_from_the_learned_potentials": {"cell_angstrom": [10.5, 10.5, 32.0], "elements": "O O O O O O Si Si Si O O O Si O Si Si Si Si O O O O O Si O O O Si O O Si O O O Si O O O Si O O Si O O O O O Si Si O Si O O O O O Si O O Si O Si O Si Si Si O O Si O O O O Hf Hf O Hf Hf O O Hf O O O Hf O O O O O O O Hf O Hf O O O O O Hf Hf O O O Hf Hf Hf O Hf O Hf O O O Hf O Hf O O O O O Hf O O O O O Hf O O Hf O Hf O O O Hf O O Hf Hf O O Na O Tc O O Tc Tc O O Na O O Tc O O O O O O O O Tc O O O O Tc O O", "tags": "110011000000110100011000011101011011011011000001000010111000010101010111122221121222212121222121212221222112111121121212212111122212111111112212111111111111111111111111111111", "positions_angstrom": [[0.776, 5.344, 12.554], [2.926, 5.507, 10.934], [2.245, 6.961, 6.282], [9.739, 0.756, 5.495], [1.13, 1.114, 11.52], [7.362, 10.17, 10.266], [4.377, 3.445, 7.063], [8.325, 4.834, 6.843], [2.793, 5.748, 7.21], [3.972, 4.904, 6.431], [1.731, 2.239, 9.133], [9.006, 8.667, 5.823], [5.0, 0.167, 12.428], [4.856, 0.188, 10.797], [6.05, 4.673, 9.071], [7.839, 0.297, 11.706], [5.438, 9.182, 6.899], [8.047, 7.608, 6.62], [8.058, 1.578, 7.266], [3.134, 2.793, 11.22], [3.579, 7.951, 10.79], [2.16, 9.079, 8.032], [0.265, 2.458, 7.072], [9.608, 6.411, 8.854], [4.755, 3.789, 8.623], [7.114, 3.949, 10.046], [2.771, 6.995, 13.096], [0.445, 10.154, 11.568], [3.973, 8.956, 6.224], [3.776, 7.421, 17.915], [6.451, 1.424, 7.143], [7.822, 1.917, 11.624], [3.345, 4.305, 13.196], [10.213, 9.863, 7.702], [10.098, 4.776, 11.515], [0.41, 3.519, 10.886], [1.187, 9.284, 5.625], [5.411, 5.97, 9.884], [4.203, 3.09, 12.434], [9.506, 5.06, 7.956], [9.693, 5.924, 10.412], [2.429, 5.492, 12.492], [5.422, 9.258, 8.542], [1.712, 4.614, 7.682], [3.032, 2.526, 6.949], [6.487, 8.022, 6.493], [5.645, 2.652, 6.431], [3.854, 6.501, 10.037], [9.346, 2.083, 6.406], [3.34, 6.514, 8.522], [2.411, 8.58, 6.496], [6.914, 4.845, 7.69], [4.035, 9.436, 12.927], [8.411, 7.38, 8.229], [0.443, 9.503, 10.116], [6.602, 10.414, 12.734], [1.625, 2.443, 10.72], [0.404, 7.352, 8.625], [8.251, 6.157, 5.906], [1.647, 2.975, 7.704], [6.047, 0.08, 6.34], [2.97, 8.398, 12.254], [5.942, 1.275, 8.676], [7.314, 3.454, 11.572], [10.173, 9.781, 6.081], [5.893, 10.429, 9.576], [8.738, 3.546, 5.922], [4.443, 1.577, 13.056], [0.667, 8.96, 8.646], [5.767, 3.602, 12.177], [1.486, 9.16, 12.403], [5.058, 0.89, 18.919], [6.91, 6.317, 19.783], [2.047, 4.372, 24.973], [9.044, 4.365, 24.979], [0.295, 0.23, 24.681], [0.3, 6.955, 26.074], [7.676, 2.438, 22.335], [5.917, 8.321, 15.011], [7.298, 5.481, 24.694], [8.186, 2.679, 19.217], [7.298, 0.232, 24.688], [5.55, 5.811, 26.505], [0.28, 2.952, 24.49], [3.796, 1.702, 26.074], [8.981, 4.104, 22.846], [2.045, 0.562, 26.491], [9.566, 2.876, 20.667], [5.544, 3.0, 26.458], [7.239, 3.879, 20.861], [2.055, 8.255, 26.437], [3.814, 8.204, 24.486], [0.292, 1.703, 26.073], [0.464, 4.943, 21.104], [3.805, 6.957, 26.073], [7.37, 1.276, 20.53], [9.051, 8.252, 26.451], [6.115, 0.434, 15.788], [2.051, 5.815, 26.497], [2.039, 3.002, 26.44], [5.551, 9.617, 24.969], [0.28, 3.167, 22.323], [9.047, 0.557, 26.499], [3.8, 0.232, 24.679], [5.555, 8.253, 26.449], [5.699, 0.119, 20.971], [2.468, 5.256, 20.965], [5.55, 4.366, 24.982], [2.224, 4.082, 22.76], [3.74, 8.304, 22.329], [2.071, 9.525, 22.842], [5.542, 7.62, 19.307], [5.542, 0.557, 26.497], [1.263, 7.004, 16.549], [9.404, 1.465, 22.744], [7.294, 1.703, 26.081], [5.617, 9.569, 22.797], [9.046, 9.616, 24.972], [3.719, 9.591, 16.093], [9.053, 5.81, 26.503], [3.804, 2.953, 24.493], [0.275, 0.325, 15.741], [3.802, 5.479, 24.689], [0.291, 10.485, 22.407], [5.527, 4.047, 15.401], [6.026, 8.888, 17.759], [3.816, 1.019, 21.027], [9.038, 3.0, 26.457], [7.292, 2.95, 24.496], [2.049, 9.621, 24.966], [5.475, 7.103, 22.48], [0.297, 5.478, 24.688], [7.349, 8.214, 22.372], [5.75, 1.664, 22.453], [8.984, 5.199, 20.69], [9.03, 9.344, 22.818], [9.689, 7.221, 20.133], [3.23, 5.194, 16.411], [3.824, 2.527, 22.44], [5.191, 4.152, 22.763], [0.294, 8.202, 24.488], [7.303, 6.957, 26.08], [5.954, 5.469, 21.433], [7.304, 8.201, 24.491], [9.574, 8.942, 17.947], [10.011, 5.207, 16.954], [0.294, 3.093, 16.184], [6.534, 4.551, 16.644], [6.877, 8.925, 20.518], [2.257, 1.194, 18.66], [10.392, 8.612, 19.374], [2.551, 6.301, 17.458], [1.491, 8.223, 18.995], [6.722, 3.215, 17.807], [1.666, 9.077, 15.256], [3.402, 3.353, 20.579], [2.486, 6.875, 21.984], [9.837, 1.685, 16.172], [1.537, 1.594, 22.257], [4.354, 8.881, 20.485], [3.969, 3.188, 18.149], [8.636, 4.299, 12.139], [10.438, 10.027, 20.435], [9.118, 1.503, 17.793], [5.876, 5.96, 17.362], [9.37, 10.269, 12.073], [5.429, 9.444, 16.165], [1.915, 5.426, 18.843], [7.904, 6.35, 22.046], [8.628, 1.89, 15.025], [8.906, 4.542, 18.81], [3.666, 1.92, 19.219], [8.032, 4.94, 15.93], [4.376, 5.974, 20.249]]}, "structure_after_r2SCAN": {"cell_angstrom": [10.5, 10.5, 32.0], "elements": "O O O O O O Si Si Si O O O Si O Si Si Si Si O O O O O Si O O O Si O O Si O O O Si O O O Si O O Si O O O O O Si Si O Si O O O O O Si O O Si O Si O Si Si Si O O Si O O O O Hf Hf O Hf Hf O O Hf O O O Hf O O O O O O O Hf O Hf O O O O O Hf Hf O O O Hf Hf Hf O Hf O Hf O O O Hf O Hf O O O O O Hf O O O O O Hf O O Hf O Hf O O O Hf O O Hf Hf O O Na O Tc O O Tc Tc O O Na O O Tc O O O O O O O O Tc O O O O Tc O O", "tags": "110011000000110100011000011101011011011011000001000010111000010101010111122221121222212121222121212221222112111121121212212111122212111111112212111111111111111111111111111111", "positions_angstrom": [[0.775, 5.333, 12.534], [2.924, 5.502, 10.921], [2.245, 6.961, 6.282], [9.739, 0.756, 5.495], [1.123, 1.108, 11.515], [7.367, 10.169, 10.254], [4.377, 3.445, 7.063], [8.325, 4.834, 6.843], [2.793, 5.748, 7.21], [3.972, 4.904, 6.431], [1.731, 2.239, 9.133], [9.006, 8.667, 5.823], [5.0, 0.15, 12.412], [4.854, 0.177, 10.783], [6.05, 4.673, 9.071], [7.842, 0.288, 11.702], [5.438, 9.182, 6.899], [8.047, 7.608, 6.62], [8.058, 1.578, 7.266], [3.116, 2.794, 11.227], [3.593, 7.936, 10.794], [2.16, 9.079, 8.032], [0.265, 2.458, 7.072], [9.608, 6.411, 8.854], [4.755, 3.789, 8.623], [7.11, 3.938, 10.038], [2.756, 6.986, 13.095], [0.445, 10.147, 11.563], [3.973, 8.956, 6.224], [3.594, 6.552, 17.651], [6.451, 1.424, 7.143], [7.816, 1.908, 11.609], [3.348, 4.306, 13.183], [10.213, 9.863, 7.702], [10.092, 4.762, 11.503], [0.398, 3.507, 10.874], [1.187, 9.284, 5.625], [5.414, 5.968, 9.881], [4.2, 3.073, 12.438], [9.506, 5.06, 7.956], [9.684, 5.916, 10.406], [2.428, 5.484, 12.477], [5.422, 9.258, 8.542], [1.712, 4.614, 7.682], [3.032, 2.526, 6.949], [6.487, 8.022, 6.493], [5.645, 2.652, 6.431], [3.859, 6.497, 10.036], [9.346, 2.083, 6.406], [3.34, 6.514, 8.522], [2.411, 8.58, 6.496], [6.914, 4.845, 7.69], [4.06, 9.407, 12.918], [8.411, 7.38, 8.229], [0.427, 9.515, 10.102], [6.6, 10.399, 12.718], [1.618, 2.435, 10.72], [0.404, 7.352, 8.625], [8.251, 6.157, 5.906], [1.647, 2.975, 7.704], [6.047, 0.08, 6.34], [2.976, 8.391, 12.252], [5.942, 1.275, 8.676], [7.31, 3.443, 11.565], [10.173, 9.781, 6.081], [5.897, 10.427, 9.573], [8.738, 3.546, 5.922], [4.427, 1.55, 13.018], [0.667, 8.96, 8.646], [5.761, 3.586, 12.163], [1.496, 9.14, 12.354], [4.774, 0.014, 18.738], [6.633, 5.511, 19.531], [1.804, 3.542, 24.767], [8.801, 3.536, 24.773], [0.052, -0.599, 24.475], [0.057, 6.126, 25.868], [7.428, 1.634, 22.14], [5.836, 7.632, 14.727], [7.055, 4.651, 24.488], [7.978, 1.861, 19.015], [7.055, -0.598, 24.482], [5.306, 4.982, 26.299], [0.036, 2.122, 24.284], [3.553, 0.873, 25.868], [8.738, 3.291, 22.633], [1.802, -0.267, 26.285], [9.367, 2.087, 20.432], [5.301, 2.17, 26.252], [7.03, 3.074, 20.648], [1.812, 7.426, 26.231], [3.571, 7.375, 24.28], [0.048, 0.874, 25.867], [0.238, 4.163, 20.894], [3.562, 6.128, 25.867], [7.135, 0.476, 20.321], [8.808, 7.423, 26.245], [6.093, -0.341, 15.745], [1.808, 4.986, 26.291], [1.796, 2.172, 26.234], [5.308, 8.788, 24.763], [0.036, 2.363, 22.111], [8.804, -0.272, 26.293], [3.557, -0.598, 24.473], [5.312, 7.424, 26.243], [5.457, -0.675, 20.766], [2.242, 4.442, 20.799], [5.307, 3.537, 24.776], [1.99, 3.259, 22.554], [3.495, 7.494, 22.133], [1.823, 8.704, 22.631], [5.289, 6.838, 19.132], [5.299, -0.273, 26.291], [1.042, 6.196, 16.391], [9.158, 0.662, 22.514], [7.051, 0.874, 25.875], [5.368, 8.758, 22.594], [8.803, 8.787, 24.766], [3.654, 8.842, 15.931], [8.81, 4.98, 26.297], [3.561, 2.123, 24.287], [0.47, -0.142, 15.654], [3.559, 4.65, 24.483], [0.043, 9.666, 22.219], [5.232, 3.001, 15.171], [5.905, 7.966, 17.515], [3.558, 0.174, 20.863], [8.795, 2.171, 26.251], [7.049, 2.121, 24.29], [1.806, 8.792, 24.76], [5.252, 6.286, 22.262], [0.054, 4.648, 24.482], [7.1, 7.411, 22.173], [5.516, 0.849, 22.257], [8.763, 4.394, 20.452], [8.786, 8.532, 22.612], [9.474, 6.39, 19.689], [2.958, 4.302, 16.197], [3.587, 1.7, 22.243], [4.954, 3.335, 22.529], [0.051, 7.373, 24.282], [7.06, 6.128, 25.874], [5.73, 4.664, 21.211], [7.061, 7.372, 24.285], [9.589, 8.24, 17.6], [9.59, 4.635, 16.762], [0.153, 2.611, 16.061], [6.271, 3.539, 16.374], [6.623, 8.125, 20.316], [1.943, 0.318, 18.59], [10.246, 7.823, 19.092], [2.345, 5.439, 17.244], [1.376, 7.458, 18.871], [6.465, 2.26, 17.596], [1.511, 8.354, 15.411], [3.167, 2.512, 20.368], [2.25, 6.051, 21.821], [9.862, 1.107, 16.001], [1.273, 0.777, 22.045], [4.094, 8.08, 20.288], [3.63, 2.276, 17.912], [8.632, 4.291, 12.13], [10.166, 9.167, 20.222], [9.058, 0.816, 17.559], [5.634, 4.953, 17.059], [9.369, 10.258, 12.06], [5.358, 8.663, 15.967], [1.726, 4.622, 18.658], [7.696, 5.573, 21.778], [8.712, 1.151, 14.78], [8.629, 3.733, 18.577], [3.38, 1.056, 19.047], [7.769, 3.911, 15.64], [4.128, 5.161, 20.056]]}, "run_times": ["melt and quench of 2 cells with the learned potential PET-MAD, 64 runs (174 atoms): 2,402 to 5,936 s each on 4 vCPUs (AMD EPYC, Intel Xeon).", "r²SCAN relaxation, 128 runs (174 atoms): 200 to 1,229 s each on 16 vCPUs (AMD EPYC, Intel Xeon).", "HSE06 single point, 3 runs (174 atoms): 1,116 to 1,695 s each on 16 vCPUs (Intel Xeon)."]}